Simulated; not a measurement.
{"material": "amorphous Sb₃₂Se₆₈", "nominal_atomic_percent": {"Sb": 32.0, "Se": 68.0}, "how_its_cells_were_made": "A learned potential (a NEP) cooled 6 melts of about 100 atoms (starting temperature 1200 K) at 0.7 to 6.3 K/ps, under 0.3 GPa, and another, PET-MAD, annealed them. VASP, in r²SCAN+rVV10 without spin, then relaxed each glass's atoms and volume at 0 K. The melts were cooled under a load, which was chosen to bring six trial glasses near their measured densities. So fast a quench leaves more disorder than a real glass has, and the composition may really crystallise or unmix.", "cell": "Number 6 of 6. One cell's values scatter about the glass's.", "atoms_in_the_cell": {"Sb": 32, "Se": 68}, "structure": {"method": "A learned potential's quench, last relaxed in r²SCAN+rVV10 by our DFT code.", "cubic_cell_side_angstrom": 14.424, "positions_angstrom": {"Sb": [[6.71, 7.12, 5.19], [4.51, 12.95, 12.81], [10.61, 2.87, 14.24], [12.66, 1.57, 7.36], [11.35, 13.43, 11.62], [6.51, 0.7, 0.85], [4.99, 10.81, 6.82], [1.97, 10.6, 11.48], [8.11, 1.65, 11.3], [7.46, 12.47, 9.69], [2.63, 9.06, 0.9], [2.1, 6.4, 12.42], [7.67, 3.6, 2.84], [10.9, 8.03, 4.25], [9.03, 6.2, 14.39], [0.72, 5.54, 8.32], [0.3, 13.35, 9.62], [11.32, 8.94, 10.46], [10.27, 12.81, 6.82], [2.75, 3.71, 1.05], [5.76, 9.35, 1.87], [4.37, 1.01, 3.84], [7.08, 0.87, 7.18], [13.12, 0.67, 2.09], [13.72, 6.88, 1.85], [2.11, 2.27, 11.6], [5.6, 4.48, 11.78], [11.81, 4.63, 9.64], [14.08, 10.5, 3.16], [10.09, 4.6, 5.83], [1.32, 2.96, 4.77], [8.13, 6.82, 9.41]], "Se": [[5.23, 10.48, 9.42], [5.07, 6.64, 7.22], [2.43, 0.45, 9.63], [0.74, 8.5, 13.69], [1.24, 0.36, 2.48], [0.25, 8.46, 9.64], [12.67, 6.11, 7.65], [9.45, 0.03, 9.67], [3.88, 4.69, 6.8], [12.29, 9.86, 5.58], [4.32, 3.55, 3.35], [12.74, 12.56, 1.24], [5.35, 12.85, 0.89], [1.3, 10.76, 6.7], [7.56, 3.92, 5.46], [6.14, 6.98, 11.07], [6.89, 0.56, 3.43], [0.58, 3.98, 2.49], [7.65, 12.84, 6.37], [13.44, 12.15, 13.41], [8.76, 5.99, 2.62], [2.55, 1.13, 0.63], [13.97, 13.74, 7.1], [7.09, 9.33, 6.57], [1.84, 12.58, 5.12], [13.03, 1.64, 14.18], [4.33, 6.13, 0.03], [2.58, 8.53, 9.9], [2.96, 9.18, 6.32], [13.2, 2.81, 5.13], [0.72, 4.51, 13.5], [11.27, 9.18, 13.05], [8.36, 9.27, 2.25], [0.46, 3.04, 8.7], [7.2, 3.64, 9.83], [4.41, 1.85, 12.82], [10.99, 11.59, 4.59], [12.38, 9.19, 1.71], [9.97, 3.47, 8.18], [8.89, 9.37, 9.71], [3.58, 12.21, 9.91], [10.59, 2.46, 11.63], [9.72, 7.09, 6.5], [10.12, 6.22, 10.99], [3.23, 11.67, 3.53], [4.09, 10.31, 13.0], [9.06, 0.02, 0.34], [9.09, 10.23, 13.12], [7.79, 3.98, 13.93], [5.9, 0.08, 9.42], [6.09, 7.69, 14.27], [10.18, 2.67, 2.85], [7.05, 12.59, 12.29], [1.87, 11.54, 1.51], [12.72, 6.21, 4.19], [11.52, 5.32, 14.3], [4.58, 0.91, 6.41], [4.73, 7.78, 3.61], [1.07, 13.19, 12.94], [10.54, 0.66, 5.76], [8.99, 11.09, 0.86], [1.19, 8.23, 3.19], [1.86, 5.44, 5.71], [13.11, 0.65, 10.67], [9.94, 0.32, 2.51], [11.98, 11.57, 9.96], [14.16, 6.52, 11.03], [3.25, 4.38, 10.43]]}}, "density": {"method": "The volume that VASP's r²SCAN+rVV10 gave after the learned potential's quench.", "known_error": "It was about 4% under the measured density in 32 chalcogenide glasses and films.", "g_per_cm3": 5.13}, "thermal_conductivity": {"method": "Calculated by the harmonic theory of Allen and Feldman, in r²SCAN+rVV10 without spin, by our plane-wave PAW DFT code. That relaxed the cell's atoms again at its volume, to 0.003 eV/Å, and found its force constants by perturbation theory, at 300 eV and Γ. They were interpolated to 4×4×4 wavevectors. The long-ranged forces of the Born charges are left out in this cell, where the filled and empty levels at that k-point, which may be a defect's, lie within 0.5 eV, and the levels there are smeared by 0.05 eV. A mode's diffusivity sums its couplings to the others by the heat flux, and we gave that sum's delta function a Gaussian's standard deviation of 0.32 meV, which is four spacings of the lower half of the modes. The modes have Bose–Einstein statistics, and the structure is frozen at every temperature. Anharmonicity, the long free paths of sound waves, any electrons' heat and a film's interfaces are left out.", "known_error": "It usually reads low, and it failed its check on changes. For about 35 chalcogenide glasses and films at room temperature, it gave a median of about 0.75 of the measured value, and 0.6 to 1.15 for eight in ten. Most bulk selenides read about 0.7, as did Ge₂Sb₂Te₅, the best-measured film, while one laboratory's films and two Te-rich glasses mostly read high. It followed the changes among bulk Ge–Ga–Se glasses, but among like tellurides it did worse than assuming none. Other temperatures are unchecked, and many such glasses soften or crystallise below 600 K.", "at_300_k_w_per_m_k": 0.171, "along_x_y_and_z_at_300_k_w_per_m_k": [0.172, 0.176, 0.164], "by_temperature_w_per_m_k": {"100 K": 0.157, "150 K": 0.165, "200 K": 0.168, "250 K": 0.17, "300 K": 0.171, "400 K": 0.172, "500 K": 0.172, "600 K": 0.172}}, "notes_on_the_results": {"remarks": ["2 of the 6 melts showed Bragg peaks at first, and ended amorphous only when cooled again, faster."]}, "run_times": ["r²SCAN+rVV10 relaxation, perturbation theory and Allen–Feldman sums in our DFT code (100 atoms): 944 s on 16 vCPUs (AMD EPYC)."]}